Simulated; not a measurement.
{"formula": "Ca3InH2", "space_group": "Cmcm", "property": "electric field gradients and quadrupole couplings", "method": {"name": "r²SCAN", "program": "dft", "known_error": "In our tests on 74 crystals, none a known magnet or with a U, 83 quadrupole couplings lay typically 10% from the measured ones, but small ones can be far off, and in four salts with nearly degenerate d orbitals Fe's Mössbauer splittings were mostly 1.6 to 3 times too large."}, "notes": ["The gradients are for atoms at rest. Vzz is the tensor's principal value of largest size. A coupling is the size of eQVzz/h, for the isotope's tabulated quadrupole moment Q (Stone, IAEA, INDC(NDS)-0833, 2021). A site's number counts its element's sites in the structure's order.", "Spin–orbit coupling is left out, which can move the gradients at and beside In. In our tests it moved some heavy elements' by next to nothing, and Bi's in Bi₂Se₃ by over half.", "The gradients are those of the magnetic state, whose order, uneven filling of the orbitals or slight distortion can give a site a gradient or an asymmetry that the structure's symmetry forbids. Where it makes a site's atoms differ, the largest is given. An NQR line leaves out the hyperfine field of that order, which would split it.", "Our tests had no ²H."], "caution": "Some of these results are doubtful; see the notes after them.", "values": {"sites": {"Ca1": {"Vzz_1e21_V_per_m2": 1.48, "asymmetry": 0.07, "isotope": "43Ca", "quadrupole_coupling_size_MHz": 1.46, "highest_NQR_line_MHz": 0.312}, "Ca2": {"Vzz_1e21_V_per_m2": 2.17, "asymmetry": 0.68, "isotope": "43Ca", "quadrupole_coupling_size_MHz": 2.14, "highest_NQR_line_MHz": 0.436}, "In": {"Vzz_1e21_V_per_m2": -5.11, "asymmetry": 0.29, "Vzz_axis": "along c", "isotope": "115In", "quadrupole_coupling_size_MHz": 95.3, "highest_NQR_line_MHz": 15.8}, "H": {"Vzz_1e21_V_per_m2": -0.05, "asymmetry": 0.59, "isotope": "2H", "quadrupole_coupling_size_MHz": 0.0033, "highest_NQR_line_MHz": 0.0029}}}, "structure": {"cell": {"a": 8.928, "b": 11.462, "c": 5.345}, "sites": [["Ca", "4c", 0, 0.1081, 0.25], ["Ca", "8g", 0.2057, 0.3905, 0.25], ["In", "4c", 0, 0.6892, 0.25], ["H", "8e", 0.1499, 0, 0]], "relaxed_in": "r²SCAN", "starting_structure": "a calculated one, made by putting other elements into a structure from the Materials Project or the Crystallography Open Database and relaxing it with the learned potential PET-OMat"}, "ground_state": {"method": "r²SCAN", "program": "dft", "energy_above_hull_meV_per_atom": 5, "magnetic_order": "ferromagnetic"}, "notes_on_the_results": {"notes": ["By Löwdin's projections, In's p orbital along the axis of Vzz holds 1.02 electrons, and the two across it 0.95 each on average. These counts move charge from anions to cations, so they compare only between sites with like neighbours, and to about 0.03 electron. In our tests an imbalance of under 0.2 electron followed the gradient poorly.", "At Ca1, Ca2 and H, a coarser mesh of k-points may change the gradient by up to a quarter, or by 0.04 × 10²¹ V/m² where it is small.", "The remaining notes are on the crystal's structure and ground state.", "DFT often gives a metal weak moments that the real one lacks, so this one's may not be real."]}, "run_times": {"this_property": ["r²SCAN single point with electric field gradients, 2 runs (12 atoms, spin-polarised): 45 s (336 k-points) and 76 s (686 k-points) on 16 vCPUs (Intel Xeon).", "r²SCAN single point (12 atoms, 360 k-points, spin-polarised): 46 s on 16 vCPUs (Intel Xeon).", "Together these used 45 vCPU-minutes."]}}